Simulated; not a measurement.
{"formula": "Ce2NBr3", "space_group": "I4_1/a", "property": "electric field gradients and quadrupole couplings", "method": {"name": "r²SCAN+U (U = 1 eV on Ce)", "program": "dft", "known_error": "In our tests on 74 crystals, none a known magnet or with a U, 83 quadrupole couplings lay typically 10% from the measured ones, but small ones can be far off, and in four salts with nearly degenerate d orbitals Fe's Mössbauer splittings were mostly 1.6 to 3 times too large."}, "notes": ["The gradients are for atoms at rest. Vzz is the tensor's principal value of largest size. A coupling is the size of eQVzz/h, for the isotope's tabulated quadrupole moment Q (Stone, IAEA, INDC(NDS)-0833, 2021). A site's number counts its element's sites in the structure's order.", "Spin–orbit coupling is left out, which can move the gradients at and beside Ce. In our tests it moved some heavy elements' by next to nothing, and Bi's in Bi₂Se₃ by over half.", "The gradients are those of the magnetic state, whose order, uneven filling of the orbitals or slight distortion can give a site a gradient or an asymmetry that the structure's symmetry forbids. Where it makes a site's atoms differ, the largest is given. An NQR line leaves out the hyperfine field of that order, which would split it.", "The remaining notes are on the crystal's structure and ground state.", "In our tests on UO₂, CeO₂ and CeF₃, the gap in r²SCAN+U was about 1 to 3 eV too narrow (against the measured gaps in Chen and Kaltsoyannis, J. Phys. Chem. C 126, 11426, 2022; Lukens et al., Chemical Science, 2023; and Itoh et al., Journal of Luminescence, 2009).", "r²SCAN+U can choose the wrong magnetic order, or give one to a crystal that really has none."], "caution": "Some of these results are doubtful; see the notes after them.", "structure": {"origin_choice": 2, "cell": {"a": 14.768, "c": 12.096}, "sites": [["Ce", "16f", 0.129, 0.0257, 0.2475], ["Ce", "16f", 0.1596, 0.4184, 0.449], ["N", "16f", 0.2211, 0.4937, 0.5989], ["Br", "16f", 0.0171, 0.0758, 0.6048], ["Br", "16f", 0.0418, 0.378, 0.8901], ["Br", "16f", 0.0804, 0.404, 0.1938]], "relaxed_in": "r²SCAN+U (U = 1 eV on Ce)", "starting_structure": "a measured one from the Crystallography Open Database"}, "values": {"sites": {"Ce1": {"Vzz_1e21_V_per_m2": null}, "Ce2": {"Vzz_1e21_V_per_m2": null}, "N": {"Vzz_1e21_V_per_m2": 0.7, "asymmetry": 0.97, "isotope": "14N", "quadrupole_coupling_size_MHz": 0.344, "highest_NQR_line_MHz": 0.341}, "Br1": {"Vzz_1e21_V_per_m2": 8.75, "asymmetry": 0.73, "Vzz_axis": "towards a neighbouring N", "isotope": "79Br", "quadrupole_coupling_size_MHz": 65.3, "highest_NQR_line_MHz": 35.4}, "Br2": {"Vzz_1e21_V_per_m2": -8.77, "asymmetry": 0.99, "isotope": "79Br", "quadrupole_coupling_size_MHz": 65.5, "highest_NQR_line_MHz": 37.7}, "Br3": {"Vzz_1e21_V_per_m2": 5.9, "asymmetry": 0.49, "Vzz_axis": "towards a neighbouring Ce", "isotope": "79Br", "quadrupole_coupling_size_MHz": 44.0, "highest_NQR_line_MHz": 22.9}}}, "ground_state": {"method": "r²SCAN+U", "program": "dft", "energy_above_hull_meV_per_atom": 0, "magnetic_order": "antiferromagnetic", "kind_of_order_is_decided_in_this_method": false}, "notes_on_the_results": {"notes": ["In 10²¹ V/m², Vzz comes out as +11.8 (asymmetry 0.15) at Ce1 and +11.2 (asymmetry 0.24) at Ce2. That isn't given as a value, since the f shell may be partly filled, and this calculation can't be relied on for which of its orbitals are filled.", "By Löwdin's projections, Br1's p orbital along the axis of Vzz holds 1.75 electrons, and the two across it 1.83 each on average; Br2's p orbital along the axis of Vzz holds 1.87 electrons, and the two across it 1.78 each on average; Br3's p orbital along the axis of Vzz holds 1.77 electrons, and the two across it 1.82 each on average. These counts move charge from anions to cations, so they compare only between sites with like neighbours, and to about 0.03 electron. In our tests an imbalance of under 0.2 electron followed the gradient poorly.", "Where the asymmetry is near 1, Vzz's sign and axis say little.", "The remaining notes are on the crystal's structure and ground state.", "Learned potentials relaxed some other structures of this formula and put them higher, and DFT didn't calculate them, so one may still be lower.", "The magnetic order is undecided, since the lowest states are too close to rank with confidence.", "The electrons with a U may settle in several states, and this is the lowest that a search found in this cell."]}, "run_times": {"this_property": ["r²SCAN+U single point with electric field gradients (48 atoms, 3×3×3 k-mesh, spin-polarised): 7.1 min on 16 vCPUs (AMD EPYC).", "r²SCAN+U single point (48 atoms, 3×3×3 k-mesh, spin-polarised): 8.1 min on 16 vCPUs (AMD EPYC).", "Together these used 4.1 vCPU-hours."]}}